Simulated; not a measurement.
{"series": "Core levels after adsorption of compounds of Al on Si(100)-(2×1), with one Cl on each dimer atom", "what_changes": "the ligands", "about": "These values are gathered from the members' own records, and the series may have further members that aren't given here. A pair of members is compared in the methods that have both. The methods disagree on it if two put it in opposite orders, each by more than any stated margin, and it's otherwise too close to tell if one is within that margin. Signs are counted likewise. A percentage is null where the mean size is within the margin. Agreement between methods doesn't show that they're right.", "quantities": [{"quantity": "Al 2p3/2 binding energy from the clean face's vacuum level, in eV", "methods_and_checks": ["Plane-wave PAW DFT in VASP 6.6.1, as the difference of total energies with and without a core hole, corrected on a surface for the hole's periodic images. Each functional takes the same structure, which r²SCAN+rVV10 in our DFT code relaxed, mostly from a learned potential's proposal. Each element's binding energies are tied to one measured line, so the functionals' agreement on their size shows little, and it's their changes between members that test them. The runs have a frozen core, and on our test molecules r²SCAN's 2p shifts of Al, Si, P and S were on average 6 to 7% larger than all-electron PySCF's, by up to 0.6 eV, and some metals' were off by as large a share or more. A small shift whose initial- and final-state parts nearly cancel can be off by a larger one. A member with unlike atoms of an element gives the sort that its note names. Unless the quantity names an element, that atom can be of another element from one member to the next, as the one that binds comes first. Outside metals each face has its own zero, its vacuum level, so a change of binding energy between faces includes that of their potentials, and spectra wouldn't show it as it stands. Members can differ in their site and coverage, and their own records have the known errors."], "members": [{"member": "AlCl3", "note": "2p3/2 of Al in AlCl3, bonded to 3 Cl, and to Cl of the surface; its sort is unchecked against measurements", "r²SCAN": 80.39, "HSE06": 80.4, "PBEsol": 80.1}, {"member": "AlHMe2", "note": "2p3/2 of Al in AlHMe2, bonded to H and 2 C, and to Cl of the surface; its sort is unchecked against measurements", "r²SCAN": 78.04, "HSE06": 78.01, "PBEsol": 77.94}], "agreement": {"margin": 0.1, "all methods": {"on_each_member's_sign": {"agree": 2, "disagree": 0}, "on_each_pair's_order": {"agree": 1, "disagree": 0}}, "HSE06 against r²SCAN": {"on_each_member's_sign": {"agree": 2, "disagree": 0}, "on_each_pair's_order": {"agree": 1, "disagree": 0}, "mean_difference": -0.01, "mean_absolute_difference_as_percent_of_the_mean_size": 0.0, "mean_absolute_difference_in_changes_between_members_as_percent_of_their_mean_size": 1.7}, "PBEsol against r²SCAN": {"on_each_member's_sign": {"agree": 2, "disagree": 0}, "on_each_pair's_order": {"agree": 1, "disagree": 0}, "mean_difference": -0.195, "mean_absolute_difference_as_percent_of_the_mean_size": 0.2, "mean_absolute_difference_in_changes_between_members_as_percent_of_their_mean_size": 8.1}}}, {"quantity": "shift of the named atom's line from the free molecule's, in eV", "methods_and_checks": ["Plane-wave PAW DFT in VASP 6.6.1, as the difference of total energies with and without a core hole, corrected on a surface for the hole's periodic images. Each functional takes the same structure, which r²SCAN+rVV10 in our DFT code relaxed, mostly from a learned potential's proposal. Each element's binding energies are tied to one measured line, so the functionals' agreement on their size shows little, and it's their changes between members that test them. The runs have a frozen core, and on our test molecules r²SCAN's 2p shifts of Al, Si, P and S were on average 6 to 7% larger than all-electron PySCF's, by up to 0.6 eV, and some metals' were off by as large a share or more. A small shift whose initial- and final-state parts nearly cancel can be off by a larger one. A member with unlike atoms of an element gives the sort that its note names. Unless the quantity names an element, that atom can be of another element from one member to the next, as the one that binds comes first. Outside metals each face has its own zero, its vacuum level, so a change of binding energy between faces includes that of their potentials, and spectra wouldn't show it as it stands. Members can differ in their site and coverage, and their own records have the known errors."], "members": [{"member": "AlCl3", "note": "2p3/2 of Al in AlCl3, bonded to 3 Cl, and to Cl of the surface; counted from free AlCl3's Al bonded to 3 Cl; its sort is unchecked against measurements", "r²SCAN": -2.24, "HSE06": -2.24, "PBEsol": -2.31}, {"member": "AlHMe2", "note": "2p3/2 of Al in AlHMe2, bonded to H and 2 C, and to Cl of the surface; counted from free AlHMe2's Al bonded to H and 2 C; its sort is unchecked against measurements", "r²SCAN": -1.77, "HSE06": -1.75, "PBEsol": -1.84}], "agreement": {"margin": 0.1, "all methods": {"on_each_member's_sign": {"agree": 2, "disagree": 0}, "on_each_pair's_order": {"agree": 1, "disagree": 0}}, "HSE06 against r²SCAN": {"on_each_member's_sign": {"agree": 2, "disagree": 0}, "on_each_pair's_order": {"agree": 1, "disagree": 0}, "mean_difference": 0.01, "mean_absolute_difference_as_percent_of_the_mean_size": 0.5, "mean_absolute_difference_in_changes_between_members_as_percent_of_their_mean_size": 4.3}, "PBEsol against r²SCAN": {"on_each_member's_sign": {"agree": 2, "disagree": 0}, "on_each_pair's_order": {"agree": 1, "disagree": 0}, "mean_difference": -0.07, "mean_absolute_difference_as_percent_of_the_mean_size": 3.5, "mean_absolute_difference_in_changes_between_members_as_percent_of_their_mean_size": 0.0}}}]}